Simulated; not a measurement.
{"formula": "Ba3Nb6Si4O26", "space_group": "P-62m", "property": "band gap", "method": {"name": "HSE06, without phonons or spin–orbit coupling, but for the values that name the coupling", "program": "dft", "known_error": "In our tests on 25 oxides of early transition metals to which it gave 2 to 4 eV, HSE06 missed the measured gap, mostly an edge of absorption, by 0.4 eV on average, and was usually too wide."}, "values": {"band_gap_eV": 3.87, "gap_type": "direct", "valence_top_at": "Γ", "conduction_bottom_at": "Γ", "least_direct_gap_eV": 3.87, "band_gap_with_spin_orbit_eV": 3.87}, "structure": {"cell": {"a": 9.05, "c": 7.713}, "sites": [["Ba", "3f", 0.3978, 0, 0], ["Nb", "6i", 0.7619, 0, 0.2565], ["Si", "4h", "1/3", "2/3", 0.2924], ["O", "2d", "1/3", "2/3", 0.5], ["O", "3f", 0.7746, 0, 0], ["O", "3g", 0.7156, 0, 0.5], ["O", "6i", 0.1772, 0, 0.2703], ["O", "12l", 0.1837, 0.696, 0.2138]], "relaxed_in": "r²SCAN", "starting_structure": "a measured one from the Crystallography Open Database"}, "ground_state": {"method": "r²SCAN", "program": "dft", "energy_above_hull_meV_per_atom": 0, "band_gap_eV": 2.92, "magnetic_order": "none"}, "notes_on_the_results": {"notes": ["The valence bands are as high at M, to within 0.01 eV.", "Spin–orbit coupling doesn't change the gap in r²SCAN on this structure, and so is taken not to change HSE06's."]}, "run_times": {"this_property": ["HSE06 single point with band energies (39 atoms, 3×3×3 k-mesh, bands at 1 k-point): 77 s on 16 vCPUs (AMD EPYC).", "r²SCAN+SOC single point with band energies (39 atoms, 3×3×3 k-mesh, with a search for the band edges over many further k-points): 1.7 min on 16 vCPUs (AMD EPYC).", "Together these used 48 vCPU-minutes.", "Of these, the runs added for a study of the band edges with spin–orbit coupling (methods run: r²SCAN+SOC) used 27 vCPU-minutes.", "A calculation may also rest on runs that weren't added for it."]}}